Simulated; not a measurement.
{"formula": "GeBr2", "space_group": "Cmce", "property": "spin–orbit splittings at the band edges", "method": {"name": "r²SCAN with spin–orbit coupling", "program": "dft", "known_error": "In our tests on 11 semiconductors with no atom heavier than tellurium, r²SCAN's split-off energies were typically 5% under the measured ones (in Carrier and Wei, arXiv:cond-mat/0403409), while its gaps are usually too narrow, and its spin splittings have had only one test against measurement (Sakano et al., arXiv:1205.3005)."}, "notes": ["The bands, and so the gap, were made self-consistent with spin–orbit coupling, with no atom moved.", "The crystal has an inversion, which with time reversal keeps every level twofold, so no band's spins are split.", "Coordinates of k are in the reciprocal axes of the conventional cell.", "The remaining notes are on the crystal's structure and ground state.", "The gap of a halide in r²SCAN+rVV10 is typically 25 to 35% too narrow, by our tests."], "structure": {"cell": {"a": 4.007, "b": 6.86, "c": 12.919}, "sites": [["Ge", "4a", 0, 0, 0], ["Br", "8f", 0, 0.1653, 0.3749]], "relaxed_in": "r²SCAN+rVV10", "starting_structure": "a guess, made by putting other elements into another crystal's structure, and relaxing or resizing it with learned potentials"}, "values": {"r²SCAN_gap_without_the_coupling_eV": 2.39, "r²SCAN_gap_with_the_coupling_eV": 2.36, "valence_top_at": "near k = (0, 0.28, 0)", "conduction_bottom_at": "Γ", "valence_spin_splitting_meV": 0, "valence_spin_splitting_coefficient_α_eV_Å": 0, "conduction_spin_splitting_meV": 0, "conduction_spin_splitting_coefficient_α_eV_Å": 0}, "ground_state": {"method": "r²SCAN+rVV10", "program": "dft", "energy_above_hull_meV_per_atom": 20, "magnetic_order": "none"}, "notes_on_the_results": {"notes": ["Without the coupling, neither edge is a threefold level that lies clear of the other bands, so no split-off energy is given.", "The remaining notes are on the crystal's structure and ground state.", "The crystal lies 20 meV per atom above another structure of this formula, one from the Materials Project in space group P2_1/c, whose strongest bonds, judged by their lengths, form chains."]}, "run_times": {"this_property": ["r²SCAN single point, 2 runs (6 atoms): 5 s (48 k-points) and 12 s (300 k-points) on 4 vCPUs (Intel Xeon).", "r²SCAN single point with band energies, 2 runs (6 atoms, 48 k-points): 6 s (bands at 18 k-points) and 14 s (bands at 85 k-points) on 4 vCPUs (Intel Xeon).", "r²SCAN+SOC single point with band energies (6 atoms, 48 k-points, with a search for the band edges over many further k-points): 10 s on 16 vCPUs (Intel Xeon).", "Together these used 5.1 vCPU-minutes."]}}